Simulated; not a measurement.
{"formula": "Sr5(BO3)3Br", "space_group": "C222_1", "property": "Bader charges", "method": {"name": "r²SCAN, with Bader's analysis of the density", "program": "our DFT code", "known_error": "In our tests on over 100 crystals, our DFT code's and VASP's mean charges of an element differed by 0.01 e in the median, and by about 0.3 e at most, in perchlorates, where our DFT code's match a calculation with all the electrons."}, "notes": ["A Bader charge is not an oxidation state: in a salt it's usually smaller, and in an alloy it also counts how the atoms share the space.", "Our own script averages the atoms' charges, and gives any maximum of the density on a bond between two like atoms of a non-metal or metalloid to those atoms.", "The remaining notes are on the crystal's structure and ground state.", "The gap in r²SCAN is typically 20 to 30% too narrow, by our tests."], "values": {"mean_charges_e": {"Sr": 1.63, "B": 2.39, "O": -1.62, "Br": -0.78}, "mean_basin_volumes_Å3": {"Sr": 17.0, "B": 1.6, "O": 16.2, "Br": 33.6}}, "structure": {"cell": {"a": 10.052, "b": 14.142, "c": 7.584}, "sites": [["Sr", "4a", 0.2423, 0, 0], ["Sr", "4b", 0, 0.3631, 0.25], ["Sr", "4b", 0, 0.6355, 0.25], ["Sr", "8c", 0.1375, 0.1305, 0.4282], ["B", "4a", 0.627, 0, 0], ["B", "8c", 0.1947, 0.2113, 0.0278], ["O", "4a", 0.4887, 0, 0], ["O", "8c", 0.1174, 0.1469, 0.1166], ["O", "8c", 0.1429, 0.2988, 0.986], ["O", "8c", 0.1738, 0.3112, 0.4856], ["O", "8c", 0.1918, 0.498, 0.8399], ["Br", "4b", 0, 0.9378, 0.25]], "relaxed_in": "r²SCAN", "starting_structure": "a calculated one from the Materials Project"}, "ground_state": {"method": "r²SCAN", "program": "our DFT code", "energy_above_hull_meV_per_atom": 10, "magnetic_order": "none"}, "run_times": {"this_property": ["Our DFT code, r²SCAN single point with Bader charges (36 atoms, 72 k-points): 31 s on 16 vCPUs (AMD EPYC)."]}}